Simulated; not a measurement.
{"formula": "Pa4OsRh3", "space_group": "Pmm2", "property": "optical response and colour of a metal", "method": {"name": "r²SCAN", "program": "dft", "known_error": "In our tests on 21 metals, its reflectance near 633 nm missed the measured one by 4 percentage points in the median, but by 19 to 28 in copper, TiN and AuAl₂, and in an earlier test by 38 in VN."}, "notes": ["The spectrum is that of independent particles, without local fields or spin–orbit coupling. The free electrons' damping isn't calculated, but taken as 0.1 eV. The transitions between bands are smeared by 0.1 eV, and their lifetimes, which would smooth peaks and dips, are left out.", "A reflectance is a flat surface's at normal incidence, and the colour is that of its mirror reflection in daylight. They and ε are means over polarisations. The film is free-standing and has that mean ε, and the sunlight is AM1.5G. The sphere is far smaller than the wavelength, and a value for a range is a mean over photon energy. The dip is the lowest clear local minimum from 390 to 750 nm, and its place is only rough.", "Correlation, which makes the electrons of a narrow f band heavier, is left out, so the real plasma energies are probably lower. r²SCAN misplaces the f levels of Pa, so the transitions from or to them are unreliable.", "The lowest plasmon is taken as the first energy at which ε₁ rises through zero with an ε₂ under 2, or under 5 if that zero is sharp. The strongest peak of energy loss can lie far higher. Over 8 eV ε₁ often grazes zero, so the plasmon can be many eV wide, and another zero could have counted. Its energy hasn't been tested against measurement.", "The remaining notes are on the crystal's structure and ground state.", "Few compounds of Pa have been made, so a missing competing phase is likelier than usual.", "DFT can miss strong correlation in the 5f bands of protactinium, so the real states at the Fermi level may be quite different."], "structure": {"cell": {"a": 3.796, "b": 3.991, "c": 11.191}, "sites": [["Pa", "1a", 0, 0, 0], ["Pa", "1b", 0, 0.5, 0.2756], ["Pa", "1c", 0.5, 0, 0.5062], ["Pa", "1d", 0.5, 0.5, 0.7764], ["Os", "1a", 0, 0, 0.7409], ["Rh", "1b", 0, 0.5, 0.5368], ["Rh", "1c", 0.5, 0, 0.2416], ["Rh", "1d", 0.5, 0.5, 0.0431]], "relaxed_in": "r²SCAN", "starting_structure": "a calculated one from the Alexandria database"}, "values": {"unscreened_plasma_energy_of_free_electrons_eV": 4.28, "least_unscreened_plasma_energy_over_polarisations_eV": 3.14, "polarisation_of_plasmon_and_onset": "along b", "lowest_plasmon_eV": 14.33, "interband_onset_eV": null, "reflectance_percent": {"450 nm": 51, "550 nm": 52, "633 nm": 54, "650 nm": 54}, "permittivity_at_633_nm": {"ε1": 6.2, "ε2": 25}, "dip_in_reflectance": {"wavelength_nm": 460, "reflectance_percent": 51}, "interband_ε2": {"0.5 eV": 61, "0.75 eV": 43, "1 eV": 33, "1.25 eV": 27, "1.5 eV": 26, "2 eV": 24, "3 eV": 24, "5 eV": 13}, "colour_CIELAB": {"L*": 78, "a*": 0, "b*": 1, "C*": 1}, "sunlight_absorbed_by_an_opaque_piece_percent": 42, "daylight_through_a_10_nm_film_percent": 19, "width_of_hyperbolic_range_eV": 0.0, "absorption_of_a_small_sphere_in_water_um2_per_um3": {"400 to 700 nm": 9.7, "700 to 1350 nm": 4.7}, "mean_interband_ε2_from_800_to_2500_nm": 36}, "ground_state": {"method": "r²SCAN", "program": "dft", "energy_above_hull_meV_per_atom": 5, "magnetic_order": "none"}, "notes_on_the_results": {"notes": ["The free electrons' plasma energy is 4.28 eV (4.4 along a, 5.1 along b and 3.1 along c). The plasmon is given for light polarised along b, where the crystal conducts best. That polarisation's ε₁ first rises through zero at 1.30 eV, but with an ε₂ of 24 that is too damped to count as a plasmon. The lowest zero that is sharp, or has little loss, is the plasmon at 14.33 eV.", "For light polarised along b, the ε₂ of the transitions between bands is already over 1 at 0.3 eV, the lowest energy that is looked at, so no onset is given. A clear window, in which it stays under 1 just above the plasmon, is looked for only where the plasmon lies under 5 eV.", "At 633 nm, depending on the polarisation, it reflects 57% along a, 51% along b and 53% along c, a contrast of 5 points by the unrounded values.", "The absorption of a small sphere of it in water has no strong, clear peak between 0.5 and 5 eV, but rises to 40 μm² per μm³ by 5 eV. The sphere's plasmon needs ε₁ near −3.5 and a small ε₂.", "From 3.36 eV to 3.78 eV, ε₁ is negative for one polarisation and positive for another, and that is the widest of several such stretches. But to count as hyperbolic it has to be larger in size than ε₂ in both, and no such range is 0.05 eV wide. Within that stretch it comes nearest at 3.45 eV, where ε is −1.0 + 24i along a, −3.0 + 30i along b and 1.7 + 18i along c."]}, "run_times": {"this_property": ["r²SCAN single point with independent-particle optics (8 atoms, 378 k-points, 189-point k-mesh for the optics, 180 bands, k·p interpolation between the k-points): 5.6 min on 4 vCPUs (Intel Xeon)."]}}